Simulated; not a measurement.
{"formula": "BiMg2O2(PO4)", "space_group": "Pnma", "property": "electric field gradients and quadrupole couplings", "method": {"name": "r²SCAN", "program": "dft", "known_error": "In our tests on 74 crystals, 83 quadrupole couplings of various elements lay typically 10% from the measured ones, and within 25% four times in five, though small ones can be far off."}, "notes": ["The gradients are for atoms at rest. Vzz is the tensor's principal value of largest size. A coupling is the size of eQVzz/h, for the isotope's tabulated quadrupole moment Q (Stone, IAEA, INDC(NDS)-0833, 2021, and for Bi arXiv:2503.19488). A site's number counts its element's sites in the structure's order. The gradients are calculated with harder PAW data than usual, which can change the gradients at elements other than Bi by about a tenth.", "Spin–orbit coupling is left out, which can move the gradients at and beside Bi. In our tests it moved some heavy elements' by next to nothing, and Bi's in Bi₂Se₃ by over half.", "The remaining notes are on the crystal's structure and ground state.", "With spin–orbit coupling a gap in r²SCAN is usually too narrow, so it needn't be nearer the real one than the gap without."], "caution": "Some of these results are doubtful; see the notes after them.", "structure": {"cell": {"a": 11.901, "b": 5.286, "c": 7.808}, "sites": [["Bi", "4c", 0.0971, 0.25, 0.0088], ["Mg", "4c", 0.4011, 0.25, 0.1906], ["Mg", "4c", 0.4058, 0.25, 0.7984], ["P", "4c", 0.1983, 0.25, 0.4823], ["O", "4c", 0.2551, 0.25, 0.3068], ["O", "4c", 0.284, 0.25, 0.6274], ["O", "8d", 0.0045, 0.5019, 0.8281], ["O", "8d", 0.1245, 0.0077, 0.4946]], "relaxed_in": "r²SCAN", "starting_structure": "a calculated one from the Materials Project"}, "values": {"sites": {"Bi": {"Vzz_1e21_V_per_m2": -43.0, "asymmetry": 0.18, "Vzz_axis": "at 49° to its shortest bond (to O)", "isotope": "209Bi", "quadrupole_coupling_size_MHz": 439, "highest_NQR_line_MHz": 73.0}, "Mg1": {"Vzz_1e21_V_per_m2": 1.37, "asymmetry": 0.46, "isotope": "25Mg", "quadrupole_coupling_size_MHz": 6.59, "highest_NQR_line_MHz": 1.9}, "Mg2": {"Vzz_1e21_V_per_m2": 1.6, "asymmetry": 0.37, "isotope": "25Mg", "quadrupole_coupling_size_MHz": 7.69, "highest_NQR_line_MHz": 2.25}, "P": {"Vzz_1e21_V_per_m2": -0.94, "asymmetry": 0.06}, "O1": {"Vzz_1e21_V_per_m2": 8.4, "asymmetry": 0.3, "isotope": "17O", "quadrupole_coupling_size_MHz": 5.2, "highest_NQR_line_MHz": 1.53}, "O2": {"Vzz_1e21_V_per_m2": 8.72, "asymmetry": 0.1, "isotope": "17O", "quadrupole_coupling_size_MHz": 5.4, "highest_NQR_line_MHz": 1.62}, "O3": {"Vzz_1e21_V_per_m2": -4.82, "asymmetry": 1.0, "isotope": "17O", "quadrupole_coupling_size_MHz": 2.98, "highest_NQR_line_MHz": 0.789}, "O4": {"Vzz_1e21_V_per_m2": 9.23, "asymmetry": 0.14, "isotope": "17O", "quadrupole_coupling_size_MHz": 5.71, "highest_NQR_line_MHz": 1.71}}}, "ground_state": {"method": "r²SCAN", "program": "dft", "energy_above_hull_meV_per_atom": 0, "magnetic_order": "none"}, "notes_on_the_results": {"notes": ["By Löwdin's projections, Bi's p orbital along the axis of Vzz holds 0.70 electrons, and the two across it 0.52 each on average. These counts move charge from anions to cations, so they compare only between sites with like neighbours, and to about 0.03 electron. In our tests an imbalance of under 0.2 electron followed the gradient poorly.", "Where the asymmetry is near 1, Vzz's sign and axis say little.", "The remaining notes are on the crystal's structure and ground state.", "The ground state's band edges weren't searched for again with spin–orbit coupling, so its gap with that may be too wide.", "Without spin–orbit coupling, a wide gap in r²SCAN of an oxide of Bi is typically within about 10% of the measured edge of absorption."]}, "run_times": {"this_property": ["r²SCAN single point with electric field gradients (40 atoms, 96 k-points, 800 eV cutoff): 59 s on 16 vCPUs (AMD EPYC).", "r²SCAN single point (40 atoms, 96 k-points): 25 s on 16 vCPUs (AMD EPYC).", "Together these used 22 vCPU-minutes."]}}